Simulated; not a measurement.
{"material": "amorphous SiO₂/largely crystalline HfO₂ with an oxide layer of 75% Sm and 25% Rb", "family": "dipole layers between amorphous silica and largely crystalline hafnia", "design": {"dopant": "Rb", "codopant": "Sm", "share": 75}, "added_cations_1e14_per_cm2": {"Rb": 1.81, "Sm": 5.44}, "method": "Learned potentials made this structure. NEP89 quenched the two films, and PET-MAD relaxed them, and then, with every mass set to 25 u, melted the middle of the stack at 5000 K, held it at 3200 K for 4.5 ps, cooled it to 1400 K in 9 ps and then to 100 K, and relaxed it. r²SCAN in our DFT code at 500 eV (PAW, Γ point, dipole correction) then relaxed it for up to 12 steps, towards 0.12 eV/Å. Atoms tagged 0 stayed where the potentials put them, and those tagged 2 moved as one body. The undoped stacks' and crystalline oxides' values were calculated beforehand in our DFT code, with the same PAW files. A threshold shift is the vacuum step of a blank, which is the same stack with a layer of HfO₂, less this stack's. The learned potential is poor for open 4f shells, so it melted Y in place of Sm, and only the DFT relaxation tells the two apart. There Sm is trivalent, with its 4f electrons held in the core, so their levels are left out of the gap.", "check_against_measurements": "This method missed its check: for six elements, differences between mean shifts were 0.32 V off, where 0.25 was allowed and predicting no change gives 0.44. That supports a large change's direction, and not its size. The other quantities are unchecked. No measured shift was compared for Rb. No measured shift was compared for Sm.", "limits": "There is no silicon channel, gate metal or fixed charge, and the layer was put at the interface by hand. The potentials have no explicit long-range electrostatics. PET-MAD's energies favour large dipoles more than r²SCAN's do, so it probably exaggerates differences between layers. The slab's free faces can set its gap. The melt's height is fixed by an assumed volume for each oxide, which the added thickness mostly repeats.", "note": "This is one small glass. Its step scatters from glass to glass by 0.6 to 1.2 V, depending on the layer, so only the mean of many is a prediction. A state's shares are as our DFT code divides it among the atoms, and another division would give other shares.", "caution": "Some of these results are doubtful; see the notes after them.", "zero_of_the_shifts": "The blank only adds HfO₂ to HfO₂, which should shift nothing, yet its vacuum step lies 0.26 ± 0.05 V from that of the stack with no layer, for an unknown cause. So the zero of these shifts is unsure by about that much, and those from the blank were mostly more negative than the measured ones.", "threshold_shift_of_all_cells_V": {"mean": -0.799, "standard_error": 0.088, "cells": 126, "mean_from_the_stack_with_no_layer": -0.53}, "r2SCAN": {"vacuum_step_hafnia_less_silica_eV": -0.076, "slab_gap_eV": 3.961, "highest_filled_state_shares": {"Si": 0.0, "O": 0.95, "Hf": 0.04, "Sm": 0.0, "Rb": 0.01}, "lowest_empty_state_shares": {"Si": 0.16, "O": 0.68, "Hf": 0.03, "Sm": 0.12, "Rb": 0.02}, "threshold_shift_V": -1.297, "largest_force_left_eV_per_angstrom": 0.358, "dopants": {"Rb": {"effective_coordination_number": 6.18, "oxygen_bond_angstrom": 2.941, "share_of_its_oxygens_on_Si": 0.23, "share_of_its_oxygens_on_Hf": 0.69}, "Sm": {"effective_coordination_number": 4.55, "oxygen_bond_angstrom": 2.271, "share_of_its_oxygens_on_Si": 0.65, "share_of_its_oxygens_on_Hf": 0.3}}, "Si_O_Si_bridges": 42, "oxygens_on_one_Si": 12, "O_O_bonds": 0}, "structure_from_the_learned_potentials": {"cell_angstrom": [10.5, 10.5, 29.0], "elements": "Si Si Si O Si O Si O O O O Si Si Si Si O O Si O Si Si O O Si O Si O O Si O O Si O Si O Si Si O Si Si Si O O O O O O O O Si O O O O Si O O O O O O O O O O O O O O O O O O Hf Hf O O O O O O O O O Hf O O O O O O O O Hf O O O Hf O Hf O O Hf O Hf Hf Hf O O O Hf O O Hf Hf O O Hf O O Hf Hf O O O Hf Hf O O Hf Hf O Hf O O O O Hf Hf O O Hf O O O O O O Sm O Sm O Rb O Sm O O Sm O Sm Sm Rb", "tags": "101111000111011101011101101001101000010001110000010101001001000001010111211112112111222122212111221211221122222222112222112121111211212112121221111111111111111111", "positions_angstrom": [[2.743, 7.082, 12.818], [4.583, 10.281, 6.004], [4.442, 6.201, 10.399], [0.085, 10.46, 11.707], [8.335, 6.268, 11.78], [8.616, 3.88, 9.846], [7.96, 3.932, 8.39], [3.571, 0.845, 5.246], [2.392, 4.998, 7.508], [5.025, 5.077, 14.642], [5.686, 6.882, 9.565], [6.473, 4.647, 15.24], [2.43, 1.911, 5.763], [3.27, 10.334, 10.815], [5.03, 3.034, 10.342], [2.899, 0.986, 9.743], [4.439, 0.126, 7.607], [2.923, 2.061, 12.494], [9.932, 1.533, 7.262], [7.938, 3.369, 11.197], [9.225, 0.78, 11.31], [4.136, 6.952, 11.836], [4.771, 2.489, 8.784], [0.836, 9.053, 11.253], [4.838, 4.642, 10.461], [3.667, 1.329, 8.408], [3.076, 6.403, 9.614], [2.744, 3.464, 5.335], [8.448, 7.494, 6.561], [7.967, 0.182, 12.102], [2.165, 9.23, 10.372], [3.612, 7.319, 6.291], [1.477, 8.096, 12.437], [7.721, 10.218, 5.822], [0.664, 5.128, 5.642], [2.115, 6.365, 8.339], [6.062, 6.389, 8.029], [6.573, 2.649, 10.784], [2.249, 4.91, 5.883], [8.604, 1.15, 8.116], [9.87, 1.815, 5.658], [4.255, 2.403, 11.585], [10.197, 8.419, 10.313], [8.568, 6.522, 10.12], [9.361, 3.34, 5.321], [0.924, 1.578, 5.194], [7.606, 2.42, 7.931], [9.434, 7.773, 7.838], [8.337, 8.736, 5.52], [9.82, 7.21, 9.31], [4.711, 6.505, 7.169], [2.877, 0.405, 12.306], [7.852, 10.403, 7.435], [7.126, 7.216, 12.294], [9.651, 4.77, 6.064], [9.295, 4.494, 7.637], [0.641, 6.309, 9.038], [6.132, 10.405, 5.477], [3.072, 6.178, 5.235], [7.194, 3.288, 14.674], [4.128, 8.732, 5.705], [7.008, 7.414, 7.254], [8.808, 6.131, 5.73], [6.715, 4.896, 8.019], [2.352, 7.602, 7.3], [9.763, 6.306, 12.47], [8.712, 0.802, 5.079], [4.76, 9.842, 10.665], [2.51, 1.845, 7.39], [8.968, 0.825, 9.682], [7.819, 4.696, 12.085], [9.128, 2.399, 11.828], [8.616, 1.552, 23.848], [3.074, 7.08, 19.805], [0.582, 10.28, 19.709], [1.75, 5.177, 16.495], [5.785, 10.38, 18.922], [8.586, 3.302, 21.893], [1.345, 6.538, 19.194], [0.018, 10.211, 17.825], [0.931, 8.538, 23.921], [5.994, 1.086, 16.4], [6.957, 6.551, 18.992], [4.228, 4.954, 20.233], [4.74, 5.04, 22.378], [8.619, 8.544, 23.857], [8.583, 10.291, 21.901], [8.73, 8.732, 15.733], [5.86, 3.293, 22.081], [3.37, 1.544, 23.86], [8.589, 6.802, 21.892], [5.915, 9.519, 13.637], [0.616, 6.796, 22.092], [3.188, 3.047, 19.779], [7.471, 5.973, 14.998], [9.998, 1.507, 20.26], [3.371, 8.535, 23.848], [7.33, 6.793, 23.474], [4.648, 1.606, 20.255], [9.996, 5.048, 22.379], [6.909, 3.468, 19.365], [6.46, 4.586, 16.86], [7.324, 3.298, 23.474], [3.337, 6.774, 21.9], [8.859, 6.939, 19.664], [3.768, 10.261, 19.712], [9.996, 8.543, 22.39], [3.33, 10.297, 21.903], [3.331, 3.284, 21.894], [3.369, 5.031, 23.854], [9.996, 1.546, 22.386], [0.929, 1.546, 23.916], [0.926, 5.046, 23.912], [7.327, 10.295, 23.482], [5.594, 8.4, 18.284], [9.55, 5.059, 20.108], [0.608, 3.296, 22.095], [2.081, 10.291, 23.491], [6.18, 8.541, 23.905], [0.609, 10.293, 22.108], [8.877, 3.068, 19.545], [5.61, 4.97, 18.654], [6.175, 5.044, 23.903], [2.216, 1.082, 19.476], [8.616, 5.052, 23.844], [0.637, 5.095, 18.072], [6.058, 1.719, 18.288], [3.81, 9.269, 17.938], [9.609, 3.67, 17.74], [2.079, 6.787, 23.484], [7.915, 7.243, 16.616], [4.706, 8.426, 20.287], [4.739, 1.545, 22.383], [9.875, 8.587, 20.239], [6.177, 1.55, 23.907], [7.767, 8.748, 18.144], [5.979, 7.847, 16.349], [4.747, 8.539, 22.381], [8.722, 10.304, 17.136], [5.855, 10.294, 22.097], [2.12, 8.952, 19.982], [2.08, 3.292, 23.482], [5.862, 6.79, 22.083], [4.39, 6.624, 18.308], [8.097, 1.46, 18.256], [2.128, 5.589, 13.011], [0.292, 3.803, 14.48], [3.392, 7.581, 14.194], [6.823, 0.931, 14.452], [1.665, 2.819, 11.885], [9.219, 3.096, 15.689], [4.469, 3.214, 18.186], [0.468, 7.403, 15.002], [9.477, 6.516, 17.731], [6.51, 9.204, 11.599], [3.224, 2.418, 14.044], [8.762, 0.996, 15.453], [2.803, 4.418, 14.822], [1.508, 3.734, 19.168], [0.288, 4.309, 12.467], [5.605, 7.369, 14.214], [3.291, 10.338, 15.455]]}, "structure_after_r2SCAN": {"cell_angstrom": [10.5, 10.5, 29.0], "elements": "Si Si Si O Si O Si O O O O Si Si Si Si O O Si O Si Si O O Si O Si O O Si O O Si O Si O Si Si O Si Si Si O O O O O O O O Si O O O O Si O O O O O O O O O O O O O O O O O O Hf Hf O O O O O O O O O Hf O O O O O O O O Hf O O O Hf O Hf O O Hf O Hf Hf Hf O O O Hf O O Hf Hf O O Hf O O Hf Hf O O O Hf Hf O O Hf Hf O Hf O O O O Hf Hf O O Hf O O O O O O Sm O Sm O Rb O Sm O O Sm O Sm Sm Rb", "tags": "101111000111011101011101101001101000010001110000010101001001000001010111211112112111222122212111221211221122222222112222112121111211212112121221111111111111111111", "positions_angstrom": [[2.687, 6.984, 12.846], [4.583, 10.281, 6.004], [4.418, 6.098, 10.435], [0.091, 10.384, 11.693], [8.379, 6.111, 11.675], [8.719, 3.776, 9.811], [7.96, 3.932, 8.39], [3.571, 0.845, 5.246], [2.392, 4.998, 7.508], [5.084, 4.701, 14.413], [5.669, 6.785, 9.588], [6.493, 4.156, 14.998], [2.43, 1.911, 5.763], [3.212, 10.135, 10.636], [5.08, 2.939, 10.351], [2.874, 0.93, 9.713], [4.439, 0.126, 7.607], [3.227, 1.718, 12.545], [9.932, 1.533, 7.262], [8.011, 3.224, 11.145], [9.198, 0.61, 11.267], [4.126, 6.875, 11.847], [4.771, 2.489, 8.784], [0.788, 8.948, 11.255], [4.793, 4.528, 10.554], [3.667, 1.329, 8.408], [3.083, 6.32, 9.606], [2.744, 3.464, 5.335], [8.448, 7.494, 6.561], [7.926, -0.022, 11.986], [2.008, 9.134, 10.215], [3.612, 7.319, 6.291], [1.509, 8.044, 12.404], [7.721, 10.218, 5.822], [0.664, 5.128, 5.642], [2.115, 6.365, 8.339], [6.062, 6.389, 8.029], [6.653, 2.594, 10.621], [2.249, 4.91, 5.883], [8.604, 1.15, 8.116], [9.87, 1.815, 5.658], [4.482, 2.093, 11.557], [10.073, 8.347, 10.365], [8.506, 6.414, 9.996], [9.361, 3.34, 5.321], [0.924, 1.578, 5.194], [7.606, 2.42, 7.931], [9.434, 7.773, 7.838], [8.337, 8.736, 5.52], [9.791, 7.164, 9.303], [4.711, 6.505, 7.169], [2.954, 0.132, 12.177], [7.852, 10.403, 7.435], [7.14, 6.971, 12.218], [9.651, 4.77, 6.064], [9.295, 4.494, 7.637], [0.642, 6.312, 9.03], [6.132, 10.405, 5.477], [3.072, 6.178, 5.235], [7.122, 2.804, 14.329], [4.128, 8.732, 5.705], [7.008, 7.414, 7.254], [8.808, 6.131, 5.73], [6.715, 4.896, 8.019], [2.352, 7.602, 7.3], [9.839, 6.216, 12.236], [8.712, 0.802, 5.079], [4.652, 9.576, 10.344], [2.51, 1.845, 7.39], [8.985, 0.742, 9.638], [7.92, 4.538, 12.036], [9.147, 2.213, 11.777], [8.756, 0.757, 23.683], [3.283, 6.228, 19.656], [0.74, 9.527, 19.594], [1.846, 4.356, 16.442], [5.988, 9.557, 18.844], [8.726, 2.508, 21.729], [1.544, 5.795, 18.964], [0.16, 9.604, 17.7], [1.071, 7.743, 23.757], [6.106, 0.413, 16.393], [7.049, 5.857, 18.923], [4.357, 4.221, 20.048], [4.88, 4.246, 22.213], [8.759, 7.75, 23.693], [8.723, 9.497, 21.737], [9.15, 8.197, 15.538], [6.0, 2.499, 21.917], [3.51, 0.75, 23.695], [8.729, 6.008, 21.728], [5.783, 9.202, 13.358], [0.756, 6.002, 21.928], [3.335, 2.257, 19.624], [7.66, 5.342, 14.838], [10.169, 0.738, 20.124], [3.511, 7.741, 23.683], [7.47, 5.999, 23.31], [4.818, 0.819, 20.084], [10.136, 4.254, 22.214], [7.06, 2.789, 19.183], [6.508, 3.923, 16.605], [7.464, 2.503, 23.309], [3.477, 5.979, 21.735], [8.967, 6.188, 19.495], [3.925, 9.449, 19.517], [10.136, 7.749, 22.226], [3.47, 9.502, 21.738], [3.471, 2.49, 21.73], [3.509, 4.237, 23.689], [10.136, 0.751, 22.222], [1.069, 0.752, 23.752], [1.066, 4.252, 23.747], [7.467, 9.501, 23.317], [5.843, 7.654, 18.115], [9.713, 4.312, 19.935], [0.748, 2.501, 21.931], [2.221, 9.497, 23.327], [6.32, 7.747, 23.741], [0.749, 9.499, 21.943], [9.006, 2.29, 19.434], [5.751, 4.237, 18.448], [6.315, 4.25, 23.739], [2.388, 0.312, 19.322], [8.756, 4.258, 23.68], [0.745, 4.274, 18.017], [6.188, 0.958, 18.283], [4.029, 8.551, 17.702], [9.719, 2.887, 17.635], [2.219, 5.993, 23.32], [8.28, 6.697, 16.305], [4.827, 7.62, 20.112], [4.879, 0.751, 22.219], [10.026, 7.811, 20.061], [6.317, 0.756, 23.742], [8.028, 8.035, 17.912], [6.3, 7.272, 16.167], [4.887, 7.745, 22.217], [8.886, 9.728, 16.944], [5.995, 9.5, 21.933], [2.276, 8.166, 19.721], [2.22, 2.497, 23.318], [6.002, 5.996, 21.918], [4.544, 5.894, 18.076], [8.21, 0.674, 18.278], [2.142, 5.479, 12.881], [0.265, 3.558, 14.248], [3.361, 7.377, 14.239], [6.773, 0.527, 14.317], [2.051, 2.75, 12.228], [9.19, 2.766, 15.491], [4.62, 2.464, 18.066], [1.639, 7.298, 16.596], [9.605, 5.756, 17.552], [6.466, 8.927, 11.313], [3.656, 1.875, 14.09], [8.796, 0.562, 15.368], [2.781, 3.938, 14.543], [1.624, 2.938, 19.11], [0.36, 4.198, 12.219], [5.62, 7.007, 14.065], [3.352, 10.062, 15.436]]}, "notes_on_the_results": {"known_limit": "Where our DFT code holds a lanthanide's 4f shell in the core, it uses pslibrary's PAW files with an added f projector. That projector was set by agreement with VASP, so a repeat in VASP isn't wholly independent. "}, "run_times": ["melt and quench of 2 cells with the learned potential PET-MAD, 64 runs (162 atoms): 2,104 to 6,999 s each on 4 vCPUs (AMD EPYC, Intel Xeon).", "r²SCAN relaxation in our DFT code, 127 runs (162 atoms): 196 to 1,359 s each on 16 vCPUs (AMD EPYC, Intel Xeon).", "HSE06 single point in our DFT code, 4 runs (162 atoms): 490 to 1,117 s each on 16 vCPUs (AMD EPYC, Intel Xeon)."]}